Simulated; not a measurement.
{"formula": "LiY2AgSe4", "space_group": "P2/m", "property": "spin–orbit splittings at the band edges", "method": {"name": "r²SCAN with spin–orbit coupling", "program": "dft", "known_error": "In our tests on 11 semiconductors with no atom heavier than tellurium, r²SCAN's split-off energies were typically 5% under the measured ones (in Carrier and Wei, arXiv:cond-mat/0403409), while its gaps are usually too narrow, and its spin splittings have had only one test against measurement (Sakano et al., arXiv:1205.3005)."}, "notes": ["The bands, and so the gap, were made self-consistent with spin–orbit coupling, with no atom moved.", "The crystal has an inversion, which with time reversal keeps every level twofold, so no band's spins are split.", "Coordinates of k are in the reciprocal axes of the conventional cell.", "The remaining notes are on the crystal's structure and ground state.", "r²SCAN puts Cu's and Ag's filled d levels too high, so such a compound's gap is typically 0.6 to 1.1 eV too narrow, and can close."], "values": {"r²SCAN_gap_without_the_coupling_eV": 1.82, "r²SCAN_gap_with_the_coupling_eV": 1.8, "valence_top_at": "zone-boundary point k = (0, 0, 0.5)", "conduction_bottom_at": "Γ", "valence_spin_splitting_meV": 0, "valence_spin_splitting_coefficient_α_eV_Å": 0, "conduction_spin_splitting_meV": 0, "conduction_spin_splitting_coefficient_α_eV_Å": 0}, "structure": {"cell": {"a": 6.941, "b": 4.108, "c": 7.112, "beta": 110.13}, "sites": [["Li", "1a", 0, 0, 0], ["Ag", "1f", 0, 0.5, 0.5], ["Y", "1e", 0.5, 0.5, 0], ["Y", "1g", 0.5, 0, 0.5], ["Se", "2m", 0.2527, 0, 0.7531], ["Se", "2n", 0.2528, 0.5, 0.2477]], "relaxed_in": "r²SCAN", "starting_structure": "a calculated one from the Alexandria database"}, "ground_state": {"method": "r²SCAN", "program": "dft", "energy_above_hull_meV_per_atom": 22, "magnetic_order": "none"}, "notes_on_the_results": {"notes": ["Without the coupling, neither edge is a threefold level that lies clear of the other bands, so no split-off energy is given."]}, "run_times": {"this_property": ["r²SCAN+SOC single point with band energies (8 atoms, 54 k-points, with a search for the band edges over many further k-points): 13 s on 16 vCPUs (Intel Xeon)."]}}